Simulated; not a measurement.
{"material": "amorphous SiO₂/largely crystalline HfO₂ with an oxide layer of 50% Li and 50% Sc", "family": "dipole layers between amorphous silica and largely crystalline hafnia", "design": {"dopant": "Sc", "codopant": "Li", "share": 50}, "added_cations_1e14_per_cm2": {"Li": 3.63, "Sc": 3.63}, "method": "Learned potentials made this structure. NEP89 quenched the two films, and PET-MAD relaxed them, and then, with every mass set to 25 u, melted the middle of the stack at 5000 K, held it at 3200 K for 4.5 ps, cooled it to 1400 K in 9 ps and then to 100 K, and relaxed it. r²SCAN at 500 eV (PAW, Γ point, dipole correction) then relaxed it for up to 12 steps, towards 0.12 eV/Å. Atoms tagged 0 stayed where the potentials put them, and those tagged 2 moved as one body. The undoped stacks' and crystalline oxides' values were calculated beforehand in the DFT code, with the same PAW files. A threshold shift is the vacuum step of a blank, which is the same stack with a layer of HfO₂, less this stack's.", "check_against_measurements": "This method missed its check: for six elements, differences between mean shifts were 0.32 V off, where 0.25 was allowed and predicting no change gives 0.44. That supports a large change's direction, and not its size. The other quantities are unchecked. No measured shift was compared for Li. Measured with Sc alone, in other stacks: −0.05 V for a whole film of its oxide, with fixed charge taken out (Adachi et al., ECS Transactions 11(4), 157, 2007).", "limits": "There is no silicon channel, gate metal or fixed charge, and the layer was put at the interface by hand. The potentials have no explicit long-range electrostatics. PET-MAD's energies favour large dipoles more than r²SCAN's do, so it probably exaggerates differences between layers. The slab's free faces can set its gap. The melt's height is fixed by an assumed volume for each oxide, which the added thickness mostly repeats.", "note": "This is one small glass. Its step scatters from glass to glass by 0.6 to 1.2 V, depending on the layer, so only the mean of many is a prediction. A state's shares are as the DFT code divides it among the atoms, and another division would give other shares.", "zero_of_the_shifts": "The blank only adds HfO₂ to HfO₂, which should shift nothing, yet its vacuum step lies 0.26 ± 0.05 V from that of the stack with no layer, for an unknown cause. So the zero of these shifts is unsure by about that much, and those from the blank were mostly more negative than the measured ones.", "threshold_shift_of_all_cells_V": {"mean": -0.654, "standard_error": 0.082, "cells": 128, "mean_from_the_stack_with_no_layer": -0.389}, "r2SCAN": {"vacuum_step_hafnia_less_silica_eV": 0.736, "slab_gap_eV": 3.337, "highest_filled_state_shares": {"O": 0.95, "Si": 0.0, "Hf": 0.04, "Sc": 0.0, "Li": 0.0}, "lowest_empty_state_shares": {"O": 0.59, "Si": 0.4, "Hf": 0.0, "Sc": 0.0, "Li": 0.01}, "threshold_shift_V": -2.355, "largest_force_left_eV_per_angstrom": 0.061, "dopants": {"Li": {"effective_coordination_number": 3.23, "oxygen_bond_angstrom": 2.022, "share_of_its_oxygens_on_Si": 0.85, "share_of_its_oxygens_on_Hf": 0.31}, "Sc": {"effective_coordination_number": 4.41, "oxygen_bond_angstrom": 2.053, "share_of_its_oxygens_on_Si": 0.74, "share_of_its_oxygens_on_Hf": 0.37}}, "Si_O_Si_bridges": 40, "oxygens_on_one_Si": 16, "O_O_bonds": 0}, "structure_from_the_learned_potentials": {"cell_angstrom": [10.5, 10.5, 28.0], "elements": "O O O O O O Si Si O Si Si O Si Si O O O Si O O O O O Si O Si O O O O O O Si O O Si Si Si O Si O O O O Si O O O Si O O Si Si Si O Si O O O Si O Si O O O Si O O O Si O O O Hf O Hf O O Hf O O O O O Hf Hf O O O O O O Hf O Hf O O O O Hf O O O O O O Hf Hf Hf Hf O O Hf O O O Hf Hf O O O Hf O O O Hf Hf Hf O Hf O O O Hf Hf O O Hf O O O O O Hf O Sc Li O Sc O Li O Li O O O Li Sc O Sc", "tags": "0100101101011100000011111000011001011101100101010000111000100011111111112112211222121222121121121111222111121211222221222121222221211211121121111111111111111111", "positions_angstrom": [[6.141, 8.973, 7.318], [0.572, 1.66, 11.497], [9.391, 1.949, 9.078], [10.166, 5.298, 6.272], [1.104, 8.068, 10.051], [6.963, 2.756, 8.431], [8.334, 3.218, 9.196], [10.35, 6.235, 15.448], [1.742, 6.793, 5.5], [5.115, 8.656, 10.171], [8.683, 5.002, 6.878], [8.912, 0.375, 11.206], [8.768, 4.641, 11.79], [3.718, 0.39, 11.54], [5.403, 3.307, 6.473], [3.148, 7.397, 7.677], [1.824, 9.548, 8.002], [3.17, 6.574, 6.272], [3.683, 3.306, 8.451], [4.172, 9.455, 9.068], [6.717, 8.213, 10.242], [0.442, 1.998, 16.74], [8.703, 6.232, 11.334], [3.448, 3.207, 10.042], [2.364, 10.263, 10.812], [0.199, 6.823, 6.023], [8.494, 9.266, 6.594], [4.538, 7.1, 5.544], [6.724, 8.22, 5.023], [3.964, 1.782, 10.652], [2.106, 3.433, 12.937], [7.877, 6.436, 6.657], [0.592, 8.653, 8.588], [1.839, 3.305, 10.276], [10.077, 9.801, 9.072], [9.0, 0.407, 9.589], [1.611, 8.896, 11.393], [4.125, 7.21, 15.826], [7.638, 0.006, 8.833], [7.215, 6.958, 11.251], [5.197, 7.024, 14.668], [3.407, 5.007, 6.524], [8.854, 4.558, 8.452], [10.335, 4.24, 11.906], [5.357, 8.448, 5.962], [7.897, 4.448, 13.167], [4.016, 9.436, 6.304], [3.182, 5.956, 16.147], [8.147, 7.855, 5.812], [7.968, 3.675, 6.193], [6.979, 1.038, 6.485], [7.304, 10.127, 7.306], [7.028, 3.314, 14.184], [5.025, 5.694, 9.939], [6.738, 7.331, 12.714], [4.506, 4.257, 7.44], [0.11, 7.644, 7.425], [5.345, 5.358, 8.353], [3.095, 8.521, 15.634], [3.329, 9.028, 7.752], [9.567, 7.525, 5.044], [6.842, 2.643, 6.821], [8.139, 3.559, 10.742], [0.925, 6.752, 14.33], [4.868, 9.691, 11.419], [10.154, 0.549, 12.294], [4.124, 4.544, 10.644], [0.366, 9.546, 12.299], [6.437, 5.657, 10.659], [1.071, 3.214, 11.751], [2.496, 8.233, 12.533], [3.523, 0.759, 13.07], [10.265, 3.502, 22.975], [3.355, 9.315, 17.662], [8.425, 10.479, 17.21], [10.263, 10.192, 21.45], [5.013, 9.074, 21.162], [5.22, 5.246, 17.387], [4.984, 6.515, 18.894], [5.012, 6.352, 20.963], [5.014, 3.823, 21.153], [6.761, 3.503, 22.972], [5.144, 2.744, 17.22], [8.513, 9.078, 21.157], [4.948, 1.446, 18.788], [6.763, 4.941, 21.443], [10.266, 6.308, 22.915], [10.261, 1.059, 22.926], [3.051, 2.382, 18.532], [1.512, 9.073, 21.158], [10.191, 5.196, 19.318], [3.367, 5.219, 19.3], [1.512, 7.6, 22.547], [3.34, 10.495, 19.334], [3.494, 4.065, 17.239], [8.514, 3.828, 21.161], [8.342, 7.985, 17.357], [10.236, 2.497, 19.149], [6.767, 5.216, 19.33], [6.754, 9.18, 17.772], [5.021, 1.102, 20.966], [8.513, 6.355, 20.96], [3.26, 8.748, 22.977], [6.83, 10.447, 19.312], [10.336, 7.723, 19.102], [6.831, 4.38, 15.416], [6.814, 3.936, 17.59], [1.513, 2.354, 22.551], [8.54, 6.594, 18.886], [5.012, 7.602, 22.55], [1.539, 4.556, 17.742], [1.536, 10.068, 17.52], [10.265, 4.939, 21.444], [3.264, 6.306, 22.919], [1.518, 6.35, 20.961], [10.261, 8.75, 22.974], [3.263, 10.187, 21.449], [10.129, 9.034, 17.467], [6.762, 6.309, 22.918], [6.763, 8.751, 22.975], [8.514, 1.107, 20.966], [1.328, 1.274, 18.705], [1.515, 3.82, 21.157], [8.448, 2.608, 17.186], [3.264, 3.5, 22.974], [3.264, 4.938, 21.444], [8.512, 7.605, 22.545], [5.015, 2.355, 22.548], [3.266, 1.058, 22.918], [8.497, 1.345, 18.86], [1.509, 1.1, 20.968], [6.648, 7.76, 19.166], [3.06, 7.677, 18.736], [6.763, 10.193, 21.45], [10.135, 3.864, 17.548], [10.142, 10.433, 19.2], [8.512, 5.171, 17.456], [8.514, 2.354, 22.552], [10.428, 9.495, 15.504], [2.975, 3.308, 15.462], [6.768, 1.06, 22.926], [6.765, 2.476, 19.109], [10.064, 1.089, 13.759], [1.416, 6.326, 18.774], [4.389, 7.175, 10.242], [7.112, 6.206, 14.415], [2.109, 5.185, 14.719], [7.815, 2.009, 14.597], [3.764, 2.61, 13.807], [0.055, 4.608, 15.57], [1.131, 2.962, 15.206], [5.031, 7.866, 17.129], [1.382, 1.176, 9.802], [5.606, 3.093, 13.467], [5.075, 10.438, 17.38], [8.87, 6.675, 14.986], [4.795, 7.963, 13.055], [9.307, 1.134, 15.616], [0.388, 6.981, 16.857], [1.366, 8.634, 14.362]]}, "structure_after_r2SCAN": {"cell_angstrom": [10.5, 10.5, 28.0], "elements": "O O O O O O Si Si O Si Si O Si Si O O O Si O O O O O Si O Si O O O O O O Si O O Si Si Si O Si O O O O Si O O O Si O O Si Si Si O Si O O O Si O Si O O O Si O O O Si O O O Hf O Hf O O Hf O O O O O Hf Hf O O O O O O Hf O Hf O O O O Hf O O O O O O Hf Hf Hf Hf O O Hf O O O Hf Hf O O O Hf O O O Hf Hf Hf O Hf O O O Hf Hf O O Hf O O O O O Hf O Sc Li O Sc O Li O Li O O O Li Sc O Sc", "tags": "0100101101011100000011111000011001011101100101010000111000100011111111112112211222121222121121121111222111121211222221222121222221211211121121111111111111111111", "positions_angstrom": [[6.141, 8.973, 7.318], [0.543, 1.685, 11.493], [9.391, 1.949, 9.078], [10.166, 5.298, 6.272], [1.038, 8.031, 10.044], [6.963, 2.756, 8.431], [8.33, 3.217, 9.199], [9.893, 6.1, 15.314], [1.742, 6.793, 5.5], [5.056, 8.667, 10.226], [8.683, 5.002, 6.878], [8.867, 0.412, 11.198], [8.624, 4.631, 11.826], [3.577, 0.395, 11.537], [5.403, 3.307, 6.473], [3.148, 7.397, 7.677], [1.824, 9.548, 8.002], [3.17, 6.574, 6.272], [3.683, 3.306, 8.451], [4.172, 9.455, 9.068], [6.652, 8.234, 10.313], [-0.078, 1.833, 16.658], [8.568, 6.24, 11.444], [3.344, 3.232, 10.029], [2.264, 10.21, 10.79], [0.199, 6.823, 6.023], [8.494, 9.266, 6.594], [4.538, 7.1, 5.544], [6.724, 8.22, 5.023], [3.786, 1.77, 10.611], [2.073, 3.566, 12.765], [7.877, 6.436, 6.657], [0.592, 8.653, 8.588], [1.718, 3.346, 10.169], [10.077, 9.801, 9.072], [8.998, 0.409, 9.59], [1.499, 8.872, 11.401], [3.599, 7.056, 15.707], [7.638, 0.006, 8.833], [7.077, 6.948, 11.327], [4.698, 6.864, 14.569], [3.407, 5.007, 6.524], [8.854, 4.558, 8.452], [10.202, 4.232, 11.901], [5.357, 8.448, 5.962], [7.669, 4.357, 13.122], [4.016, 9.436, 6.304], [2.642, 5.806, 15.995], [8.147, 7.855, 5.812], [7.968, 3.675, 6.193], [6.979, 1.038, 6.485], [7.304, 10.127, 7.306], [6.725, 3.202, 14.014], [4.959, 5.7, 9.933], [6.436, 7.263, 12.734], [4.506, 4.257, 7.44], [0.11, 7.644, 7.425], [5.345, 5.358, 8.353], [2.577, 8.376, 15.517], [3.329, 9.028, 7.752], [9.567, 7.525, 5.044], [6.842, 2.643, 6.821], [8.064, 3.562, 10.722], [0.446, 6.62, 14.168], [4.747, 9.717, 11.443], [10.092, 0.61, 12.306], [4.02, 4.574, 10.611], [0.258, 9.578, 12.288], [6.368, 5.652, 10.645], [0.977, 3.272, 11.667], [2.308, 8.15, 12.548], [3.29, 0.764, 13.044], [9.679, 3.359, 22.841], [2.785, 9.158, 17.552], [7.883, 10.329, 17.074], [9.677, 10.05, 21.316], [4.427, 8.931, 21.029], [4.68, 5.092, 17.231], [4.432, 6.35, 18.765], [4.426, 6.209, 20.829], [4.428, 3.68, 21.019], [6.175, 3.36, 22.839], [4.585, 2.586, 17.066], [7.927, 8.935, 21.023], [4.382, 1.294, 18.653], [6.177, 4.798, 21.31], [9.68, 6.166, 22.781], [9.675, 0.916, 22.793], [2.492, 2.239, 18.408], [0.926, 8.93, 21.024], [9.611, 5.056, 19.18], [2.817, 5.068, 19.152], [0.926, 7.457, 22.413], [2.757, 10.359, 19.195], [2.929, 3.926, 17.135], [7.928, 3.685, 21.027], [7.77, 7.833, 17.225], [9.671, 2.353, 19.025], [6.191, 5.07, 19.191], [6.191, 9.039, 17.648], [4.435, 0.959, 20.832], [7.927, 6.212, 20.827], [2.674, 8.606, 22.843], [6.256, 10.311, 19.172], [9.751, 7.573, 18.951], [6.405, 4.2, 15.276], [6.262, 3.771, 17.455], [0.927, 2.211, 22.418], [7.948, 6.446, 18.76], [4.426, 7.459, 22.416], [0.975, 4.429, 17.63], [0.97, 9.899, 17.388], [9.679, 4.796, 21.31], [2.678, 6.163, 22.785], [0.932, 6.207, 20.827], [9.675, 8.607, 22.84], [2.677, 10.044, 21.315], [9.558, 8.886, 17.344], [6.176, 6.166, 22.784], [6.177, 8.608, 22.842], [7.928, 0.964, 20.832], [0.769, 1.116, 18.587], [0.929, 3.678, 21.023], [7.91, 2.454, 17.047], [2.678, 3.357, 22.84], [2.678, 4.796, 21.31], [7.926, 7.462, 22.412], [4.429, 2.212, 22.414], [2.68, 0.915, 22.784], [7.937, 1.2, 18.732], [0.923, 0.957, 20.835], [6.075, 7.626, 19.041], [2.494, 7.527, 18.621], [6.177, 10.05, 21.317], [9.578, 3.734, 17.434], [9.571, 10.282, 19.064], [7.948, 5.035, 17.324], [7.928, 2.212, 22.418], [9.876, 9.401, 15.358], [2.433, 3.154, 15.361], [6.182, 0.917, 22.792], [6.199, 2.334, 18.965], [9.977, 1.179, 13.761], [0.85, 6.193, 18.658], [4.327, 7.184, 10.239], [6.652, 6.09, 14.415], [1.656, 5.011, 14.498], [7.482, 1.858, 14.368], [3.502, 2.585, 13.818], [-0.454, 4.474, 15.448], [0.605, 2.714, 15.106], [4.472, 7.708, 17.015], [1.378, 1.205, 9.811], [5.32, 3.023, 13.246], [4.502, 10.284, 17.253], [8.418, 6.581, 14.883], [4.299, 7.824, 12.993], [8.872, 0.963, 15.512], [-0.088, 6.884, 16.702], [0.881, 8.506, 14.306]]}, "run_times": ["melt and quench of 2 cells with the learned potential PET-MAD, 64 runs (160 atoms): 2,253 to 5,041 s each on 4 vCPUs (AMD EPYC, Intel Xeon).", "r²SCAN relaxation, 128 runs (160 atoms): 98 to 742 s each on 16 vCPUs (AMD EPYC, Intel Xeon).", "HSE06 single point, 4 runs (160 atoms): 437 to 565 s each on 16 vCPUs (AMD EPYC)."]}